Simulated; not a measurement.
{"material": "amorphous SiO₂/largely crystalline HfO₂ with an oxide layer of 75% Ge and 25% Ti", "family": "dipole layers between amorphous silica and largely crystalline hafnia", "design": {"dopant": "Ge", "codopant": "Ti", "share": 25}, "added_cations_1e14_per_cm2": {"Ge": 5.44, "Ti": 1.81}, "method": "Learned potentials made this structure. NEP89 quenched the two films, and PET-MAD relaxed them, and then, with every mass set to 25 u, melted the middle of the stack at 5000 K, held it at 3200 K for 4.5 ps, cooled it to 1400 K in 9 ps and then to 100 K, and relaxed it. r²SCAN at 500 eV (PAW, Γ point, dipole correction) then relaxed it for up to 12 steps, towards 0.12 eV/Å. Atoms tagged 0 stayed where the potentials put them, and those tagged 2 moved as one body. The undoped stacks' and crystalline oxides' values were calculated beforehand in the DFT code, with the same PAW files. A threshold shift is the vacuum step of a blank, which is the same stack with a layer of HfO₂, less this stack's.", "check_against_measurements": "This method missed its check: for six elements, differences between mean shifts were 0.32 V off, where 0.25 was allowed and predicting no change gives 0.44. That supports a large change's direction, and not its size. The other quantities are unchecked. No measured shift was compared for Ge. Measured with Ti alone, in other stacks: about +0.25 V for 1 nm of its oxide (Maeng et al., Applied Physics Letters 96, 082905, 2010).", "limits": "There is no silicon channel, gate metal or fixed charge, and the layer was put at the interface by hand. The potentials have no explicit long-range electrostatics. PET-MAD's energies favour large dipoles more than r²SCAN's do, so it probably exaggerates differences between layers. The slab's free faces can set its gap. The melt's height is fixed by an assumed volume for each oxide, which the added thickness mostly repeats.", "note": "This is one small glass. Its step scatters from glass to glass by 0.6 to 1.2 V, depending on the layer, so only the mean of many is a prediction. A state's shares are as the DFT code divides it among the atoms, and another division would give other shares.", "zero_of_the_shifts": "The blank only adds HfO₂ to HfO₂, which should shift nothing, yet its vacuum step lies 0.26 ± 0.05 V from that of the stack with no layer, for an unknown cause. So the zero of these shifts is unsure by about that much, and those from the blank were mostly more negative than the measured ones. This layer's mean shift is negative from the blank and positive from the stack with no layer, so the calculation doesn't show which way it moves a threshold.", "threshold_shift_of_all_cells_V": {"mean": -0.03, "standard_error": 0.064, "cells": 124, "mean_from_the_stack_with_no_layer": 0.237}, "r2SCAN": {"vacuum_step_hafnia_less_silica_eV": -2.145, "slab_gap_eV": 3.398, "highest_filled_state_shares": {"O": 0.96, "Si": 0.0, "Hf": 0.02, "Ge": 0.02, "Ti": 0.01}, "lowest_empty_state_shares": {"O": 0.2, "Si": 0.0, "Hf": 0.04, "Ge": 0.0, "Ti": 0.76}, "threshold_shift_V": 1.119, "largest_force_left_eV_per_angstrom": 0.524, "dopants": {"Ge": {"effective_coordination_number": 4.06, "oxygen_bond_angstrom": 1.76, "share_of_its_oxygens_on_Si": 0.43, "share_of_its_oxygens_on_Hf": 0.52}, "Ti": {"effective_coordination_number": 4.79, "oxygen_bond_angstrom": 1.887, "share_of_its_oxygens_on_Si": 0.3, "share_of_its_oxygens_on_Hf": 0.6}}, "Si_O_Si_bridges": 41, "oxygens_on_one_Si": 14, "O_O_bonds": 0}, "structure_from_the_learned_potentials": {"cell_angstrom": [10.5, 10.5, 29.0], "elements": "O Si O Si O O O O O O Si O Si O O O O Si O Si O O O Si O O Si O O O O Si Si Si O O Si O Si O O O O O O O Si Si Si O Si O Si Si O Si O O O O Si O Si Si O O O O O O Si O O Hf O O O O O O O Hf O O Hf O O Hf Hf Hf Hf O O O O O Hf O O O O O Hf O Hf Hf Hf O Hf O Hf Hf O O O Hf O Hf Hf O O O O Hf O O O O O O Hf O O Hf O O Hf O O Hf Hf O O O O O O O Ge Ge Ge O Ge Ti O O Ge O O O O O Ti O Ge O O O", "tags": "100011000101101101011011100110011111000111001110001001111000010000000100112112122211122211122211212112212121122112112112212212222112221121122211111111111111111111111111", "positions_angstrom": [[1.159, 3.454, 10.141], [8.499, 0.38, 6.466], [6.005, 5.307, 8.058], [9.253, 5.872, 7.001], [9.352, 3.155, 11.362], [7.023, 3.684, 9.909], [2.183, 1.842, 8.247], [8.112, 10.235, 7.909], [0.698, 2.908, 6.327], [6.271, 8.923, 9.231], [9.8, 2.844, 7.174], [9.065, 5.257, 10.229], [0.966, 2.005, 9.387], [5.594, 0.103, 7.44], [3.185, 3.771, 12.14], [7.634, 0.842, 15.132], [1.512, 9.627, 7.916], [6.396, 8.308, 10.711], [10.091, 1.973, 8.51], [9.015, 6.818, 9.908], [4.473, 3.868, 9.894], [7.318, 10.379, 5.454], [6.448, 0.899, 9.906], [3.979, 4.746, 11.141], [6.457, 5.928, 14.454], [7.854, 5.862, 6.169], [1.434, 7.113, 6.152], [1.779, 0.17, 12.711], [2.819, 8.51, 9.848], [1.994, 0.681, 5.886], [9.397, 4.352, 7.54], [3.299, 0.272, 13.262], [0.538, 1.084, 12.26], [0.395, 3.737, 11.568], [0.21, 7.689, 13.652], [4.93, 7.839, 11.213], [5.011, 2.874, 6.251], [5.503, 6.865, 5.951], [4.252, 7.87, 5.959], [7.589, 7.237, 10.58], [2.346, 7.565, 12.194], [0.641, 0.965, 10.612], [9.069, 6.907, 8.265], [4.816, 9.271, 5.243], [10.259, 7.52, 10.715], [3.22, 5.972, 10.427], [8.149, 4.156, 10.961], [2.5, 8.381, 8.307], [2.096, 2.129, 6.642], [8.59, 2.023, 6.444], [3.377, 7.496, 10.96], [5.71, 4.23, 5.67], [5.738, 3.947, 8.935], [6.17, 4.901, 13.209], [7.515, 4.647, 12.37], [8.322, 1.459, 13.75], [0.608, 5.224, 12.144], [1.685, 7.072, 7.772], [0.053, 6.23, 6.033], [9.991, 10.393, 6.16], [1.025, 9.971, 6.386], [5.131, 5.424, 12.078], [6.66, 10.376, 8.622], [6.28, 5.552, 6.458], [3.852, 8.416, 7.426], [5.303, 1.534, 5.369], [3.381, 3.003, 6.217], [5.571, 2.79, 7.796], [1.128, 8.597, 5.557], [0.894, 2.632, 12.67], [5.718, 0.02, 5.817], [2.946, 6.941, 5.466], [2.647, 2.787, 18.457], [8.079, 8.533, 17.587], [6.454, 9.148, 21.937], [9.996, 8.158, 18.107], [1.475, 7.95, 19.465], [6.451, 3.901, 21.938], [8.789, 8.215, 15.824], [8.204, 3.575, 23.749], [8.204, 8.826, 23.75], [4.702, 5.015, 22.232], [7.126, 1.567, 12.633], [1.224, 0.238, 20.039], [9.786, 1.193, 19.627], [9.952, 9.149, 21.934], [1.21, 1.133, 23.697], [8.202, 10.264, 22.224], [1.089, 4.276, 18.15], [3.108, 1.033, 19.532], [8.483, 4.03, 18.481], [9.956, 1.174, 21.743], [4.704, 1.133, 23.696], [2.95, 3.902, 21.939], [6.772, 6.914, 17.306], [3.416, 9.463, 14.168], [4.704, 10.263, 22.225], [4.727, 10.376, 20.062], [1.201, 3.573, 23.757], [10.221, 0.192, 17.964], [8.004, 7.667, 19.496], [6.453, 6.425, 21.747], [2.952, 7.679, 23.328], [8.361, 5.239, 20.142], [2.952, 2.426, 23.324], [4.614, 3.787, 18.502], [9.953, 2.428, 23.325], [5.137, 10.187, 16.04], [10.498, 7.278, 15.538], [1.198, 8.826, 23.751], [1.203, 5.014, 22.231], [9.995, 6.799, 19.649], [1.356, 5.886, 16.528], [2.955, 1.179, 21.737], [8.187, 10.474, 20.167], [3.042, 6.69, 19.695], [4.699, 3.573, 23.752], [6.389, 6.429, 19.591], [3.422, 9.207, 16.094], [9.956, 3.898, 21.938], [8.196, 1.136, 23.694], [1.214, 5.364, 19.992], [1.209, 6.386, 23.701], [1.202, 10.265, 22.224], [2.798, 10.232, 17.933], [2.957, 6.429, 21.744], [2.951, 9.153, 21.942], [9.952, 6.425, 21.747], [8.205, 6.385, 23.702], [9.869, 5.536, 18.139], [6.421, 0.971, 19.529], [6.451, 1.176, 21.738], [4.704, 8.823, 23.75], [6.454, 7.677, 23.329], [9.653, 5.578, 14.888], [10.374, 3.088, 19.262], [9.953, 7.681, 23.326], [4.574, 5.122, 20.133], [4.764, 7.553, 19.321], [6.451, 2.428, 23.322], [8.205, 5.015, 22.229], [4.703, 6.382, 23.706], [9.623, 0.707, 13.046], [7.984, 2.289, 19.28], [5.819, 2.001, 17.528], [4.826, 2.334, 19.824], [7.154, 10.334, 17.779], [3.371, 1.598, 14.234], [6.412, 0.755, 16.412], [6.171, 0.518, 11.624], [0.675, 6.99, 12.152], [4.892, 4.831, 16.557], [6.438, 5.589, 16.179], [1.007, 9.426, 18.15], [3.857, 7.296, 16.156], [3.068, 5.289, 18.105], [9.248, 4.039, 15.443], [6.854, 9.422, 11.803], [2.901, 4.548, 14.955], [10.111, 3.379, 16.812], [5.442, 3.592, 13.866], [1.371, 8.778, 16.388], [3.63, 3.339, 13.844], [8.828, 2.935, 14.189], [3.144, 5.719, 16.264], [4.464, 0.478, 12.102], [6.494, 4.629, 18.61], [7.722, 4.34, 16.438]]}, "structure_after_r2SCAN": {"cell_angstrom": [10.5, 10.5, 29.0], "elements": "O Si O Si O O O O O O Si O Si O O O O Si O Si O O O Si O O Si O O O O Si Si Si O O Si O Si O O O O O O O Si Si Si O Si O Si Si O Si O O O O Si O Si Si O O O O O O Si O O Hf O O O O O O O Hf O O Hf O O Hf Hf Hf Hf O O O O O Hf O O O O O Hf O Hf Hf Hf O Hf O Hf Hf O O O Hf O Hf Hf O O O O Hf O O O O O O Hf O O Hf O O Hf O O Hf Hf O O O O O O O Ge Ge Ge O Ge Ti O O Ge O O O O O Ti O Ge O O O", "tags": "100011000101101101011011100110011111000111001110001001111000010000000100112112122211122211122211212112212121122112112112212212222112221121122211111111111111111111111111", "positions_angstrom": [[1.228, 3.392, 10.129], [8.499, 0.38, 6.466], [6.005, 5.307, 8.058], [9.253, 5.872, 7.001], [9.416, 3.046, 11.261], [7.09, 3.654, 9.809], [2.183, 1.842, 8.247], [8.112, 10.235, 7.909], [0.698, 2.908, 6.327], [6.291, 8.91, 9.222], [9.8, 2.844, 7.174], [9.158, 5.195, 10.174], [0.983, 1.971, 9.357], [5.594, 0.103, 7.44], [3.24, 3.748, 12.221], [7.941, 0.543, 15.013], [1.512, 9.627, 7.916], [6.428, 8.225, 10.669], [10.091, 1.973, 8.51], [9.047, 6.759, 9.897], [4.551, 3.783, 9.976], [7.318, 10.379, 5.454], [6.496, 0.889, 9.897], [4.042, 4.693, 11.197], [6.727, 5.753, 14.398], [7.854, 5.862, 6.169], [1.434, 7.113, 6.152], [1.887, 0.016, 12.614], [2.821, 8.449, 9.851], [1.994, 0.681, 5.886], [9.397, 4.352, 7.54], [3.413, 0.052, 13.135], [0.65, 0.932, 12.155], [0.446, 3.627, 11.544], [0.295, 7.545, 13.648], [4.959, 7.775, 11.169], [5.011, 2.874, 6.251], [5.503, 6.865, 5.951], [4.252, 7.87, 5.959], [7.594, 7.129, 10.532], [2.388, 7.416, 12.162], [0.739, 0.858, 10.521], [9.069, 6.907, 8.265], [4.816, 9.271, 5.243], [10.279, 7.454, 10.726], [3.307, 5.883, 10.397], [8.235, 4.071, 10.854], [2.5, 8.381, 8.307], [2.096, 2.129, 6.642], [8.59, 2.023, 6.444], [3.411, 7.411, 10.925], [5.71, 4.23, 5.67], [5.738, 3.947, 8.935], [6.309, 4.779, 13.153], [7.614, 4.542, 12.266], [8.475, 1.235, 13.612], [0.65, 5.109, 12.125], [1.685, 7.072, 7.772], [0.053, 6.23, 6.033], [9.991, 10.393, 6.16], [1.025, 9.971, 6.386], [5.208, 5.377, 12.118], [6.66, 10.376, 8.622], [6.28, 5.552, 6.458], [3.852, 8.416, 7.426], [5.303, 1.534, 5.369], [3.381, 3.003, 6.217], [5.571, 2.79, 7.796], [1.128, 8.597, 5.557], [0.952, 2.481, 12.608], [5.718, 0.02, 5.817], [2.946, 6.941, 5.466], [3.038, 2.261, 18.241], [8.655, 8.31, 17.64], [6.827, 8.56, 21.734], [10.521, 7.399, 17.809], [1.883, 7.438, 19.334], [6.825, 3.313, 21.736], [9.031, 7.935, 15.811], [8.578, 2.987, 23.546], [8.577, 8.238, 23.547], [5.075, 4.427, 22.029], [7.202, 1.408, 12.608], [1.556, -0.301, 19.78], [10.112, 0.635, 19.452], [10.326, 8.561, 21.731], [1.584, 0.544, 23.494], [8.576, 9.676, 22.021], [1.455, 3.715, 17.868], [3.474, 0.54, 19.338], [8.817, 3.482, 18.261], [10.329, 0.586, 21.54], [5.078, 0.544, 23.493], [3.324, 3.314, 21.736], [7.221, 6.577, 17.297], [3.585, 9.19, 13.951], [5.078, 9.675, 22.022], [5.08, 9.859, 19.862], [1.574, 2.985, 23.554], [10.245, -0.679, 17.915], [8.51, 7.157, 19.41], [6.826, 5.837, 21.544], [3.326, 7.091, 23.126], [8.766, 4.668, 19.944], [3.326, 1.838, 23.121], [4.992, 3.289, 18.263], [10.327, 1.84, 23.122], [5.375, 9.904, 15.785], [10.743, 6.977, 15.519], [1.572, 8.238, 23.548], [1.576, 4.425, 22.028], [10.389, 6.162, 19.459], [1.701, 5.61, 16.442], [3.329, 0.591, 21.534], [8.502, 9.894, 19.956], [3.443, 6.127, 19.524], [5.072, 2.985, 23.55], [6.81, 5.96, 19.383], [3.705, 8.852, 15.861], [10.33, 3.31, 21.735], [8.569, 0.548, 23.491], [1.584, 4.778, 19.791], [1.582, 5.797, 23.498], [1.575, 9.677, 22.021], [3.142, 9.74, 17.768], [3.331, 5.841, 21.542], [3.325, 8.565, 21.739], [10.326, 5.836, 21.544], [8.578, 5.796, 23.499], [10.237, 4.907, 17.959], [6.748, 0.491, 19.355], [6.825, 0.587, 21.535], [5.078, 8.234, 23.547], [6.827, 7.088, 23.126], [10.004, 5.274, 14.778], [10.769, 2.452, 18.941], [10.327, 7.093, 23.123], [4.941, 4.589, 19.937], [5.135, 7.038, 19.213], [6.824, 1.839, 23.119], [8.578, 4.426, 22.026], [5.077, 5.794, 23.503], [9.738, 0.487, 12.876], [8.352, 1.76, 19.151], [6.171, 1.667, 17.315], [5.176, 1.832, 19.636], [7.369, 9.931, 17.6], [3.548, 1.313, 14.17], [6.693, 0.374, 16.227], [6.246, 0.405, 11.572], [0.709, 6.874, 12.129], [5.286, 4.574, 16.469], [6.824, 5.344, 16.097], [1.387, 8.832, 18.066], [4.174, 6.946, 15.926], [3.407, 4.77, 17.934], [9.571, 3.718, 15.253], [6.925, 9.315, 11.768], [3.132, 3.955, 15.182], [10.475, 2.892, 16.497], [5.602, 3.437, 13.768], [1.692, 8.447, 16.228], [3.823, 3.054, 13.804], [8.95, 2.725, 14.005], [3.473, 5.377, 16.183], [4.53, 0.36, 11.963], [6.874, 4.141, 18.466], [8.08, 4.035, 16.283]]}, "run_times": ["melt and quench of 2 cells with the learned potential PET-MAD, 64 runs (168 atoms): 2,478 to 6,967 s each on 4 vCPUs (AMD EPYC, Intel Xeon).", "r²SCAN relaxation, 127 runs (168 atoms): 91 to 1,007 s each on 16 vCPUs (AMD EPYC, Intel Xeon).", "HSE06 single point, 4 runs (168 atoms): 656 to 1,028 s each on 16 vCPUs (AMD EPYC, Intel Xeon)."]}